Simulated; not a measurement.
{"what": "the Zn 2p, Hf 4f, Ga 2p and O 1s XPS lines at a defect", "defect": "a vacancy of O", "place": "0.5 Å into the amorphous In₃GaZn₂O₈ from interface 1, amorphous In₃GaZn₂O₈ under amorphous HfO₂", "stack": "amorphous HfO₂ on amorphous In₃GaZn₂O₈", "series": ["XPS lines: the O vacancy in a stack of amorphous HfO₂ on amorphous In₃GaZn₂O₈, by its depth at interface 1, amorphous In₃GaZn₂O₈ under amorphous HfO₂"], "model": "The clean cell has 260 atoms and is 11.0 × 11.0 Å in the plane. It repeats 14 Å of amorphous In₃GaZn₂O₈ and 12 Å of amorphous HfO₂, with no vacuum. The periodic stack has 14 Å of amorphous In₃GaZn₂O₈ and 12 Å of amorphous HfO₂, with two abrupt interfaces and no hydrogen. Both glasses were melted and quenched together, with walls to keep their cations from mixing, on the learned potential NEP89, and then annealed on the learned potential PET-MAD, while a restraint kept the layers from polarising along the normal. This one was chosen from 8 that r²SCAN relaxed, by their energies, gaps, built-in fields and odd coordinations. It was quenched as InGaZnO₄, and In then replaced half of the Ga, evenly in depth and on the sites with more neighbours. r²SCAN aged it by keeping whichever of 812 local disturbances lowered it, and relaxed its atoms and its period at a fixed area. The glass rearranged on that replacement, with atoms moving by up to 2.3 Å, so a site may have other neighbours than in the InGaZnO₄ stack. The disorder of so small a cell leaves a built-in field of about 0.4 V/nm in the amorphous In₃GaZn₂O₈, in r²SCAN. It is one model of many possible local structures.", "method": "XPS binding energies by ΔSCF in VASP 6.6.1, with plane waves to 420 eV and PAW potentials, in the screened hybrid HSE06, the meta-GGA r²SCAN and the GGA PBEsol, each self-consistent. A binding energy is the total energy with one core electron taken from one atom, less the ground state's, with the atoms held. The valence electrons relax about the hole. The hole is spherical and has no spin, and the other core electrons are frozen, so there are no multiplets, spin–orbit splittings, satellites or widths. The structures were relaxed beforehand in our DFT code's HSE06. The runs have the one k-point (¼, ¼, ¼). The electron leaves the cell, and the hole's periodic images are removed by this study's own solution of Komsa and Pasquarello's model, with the layers' calculated optical permittivities. That leaves a lone hole at its nearest interface, with the thick layer on each side going on for ever, and with any layer of under 8.5 Å between them as it is. No layer has free carriers. The defect has the lowest form that a search found near its site, from starts that were built by rule or proposed by learned potentials. It's named as it was built, and its bonds show what it became. Only a few of the added and near atoms have a hole. Most near ones were picked for a bond to an added atom or for the largest change of their potential in our DFT code, so they aren't typical. Each charge has the spin that a search for lower electronic states found in our DFT code, and keeps it with the hole. Of the charges that stayed at the defect, those given are up to three that HSE06 has lowest as the Fermi level crosses the upper half of the gap of amorphous In₃GaZn₂O₈, with the one at its top, and the neutral one of a bare O vacancy. None under −4 was tried, and those over +4 only for some impurities and added protons. The defect's own images are removed by that model too, with static permittivities, and its cell is lined up with the clean stack at the far atoms. The PAW files are Ga_d, Hf_sv_GW, In_d, O and Zn. VASP's warning from BRMIX comes once, as a charged cell's run starts from neutral atoms' densities, and is harmless there. Where mixing didn't settle, a run went on by direct minimisation, and any error from FEXCP is that first try's.", "known_errors": "Against measurements, this study's HSE06 values (r²SCAN's at metals) were off on average by 0.32 eV (28.4%) in 55 shifts of atoms at interfaces or defects (with the right sign in 50 of the 51 of 0.3 eV or more), 0.33 eV (12.1%) in 16 shifts between layers (with the right sign in 16 of the 16 of 0.3 eV or more) and 0.42 eV (42% of a typical shift of 1 eV) in 38 lines counted from another element's or from a metal's Fermi level. Our marks are 25% with nine right signs in ten for each of the first two groups, and 0.5 eV for the third. By those, the first misses. Without GeO₂'s values, whose miss led us to change Ge's PAW file, the first group was 0.29 eV (26.6%) off, and the first misses. 49 more measured values have no calculated one. A measured peak's assignment to a bonding is itself often inferred, and some were measured on another shell, as Ga's and Ge's 3d. Of the shifts in the first two groups, Ga's 6 were 0.39 eV (55%) off, too small; O's 12 were 0.50 eV (32.1%) off. As a test of the frozen core, HSE06's shifts between gas molecules were set against all-electron ΔSCF in PySCF: Zn 2p was, on average over 2 shifts, 0.07 eV (5%) too small; Hf 4f was, on average over 3 shifts, 0.29 eV (21%) too large; Ga 2p was, on average over 2 shifts, 0.08 eV (5%) too large; O 1s was, on average over 15 shifts, 0.02 eV (1%) off. In r²SCAN, a cell of twice the area moved six shifts in three clean stacks by up to 0.04 eV (4% of a shift of 1 eV), and a 4 × 4 mesh of k-points by up to 0.01. A shift between two layers includes this model's interface dipole. Its error can only be judged from the band offsets, which have the functional's own error too. Over this study's defects the size checks average 0.02, 0.03 and 0.07 eV at charges 0, ±1 and ±2 (about 9, 3 and 6% of the initial-state changes), though far-reaching forms have none. At ±3 and ±4, where few have one, the correction for the defect's images averages 0.4 eV (25%). No higher charge has one, so those are the least sure. ", "notes": ["With the defect in charge +2, 6 bonds beyond the defect's own atoms have formed or broken, so the changes include a rearrangement of the stack."], "conventions": "A shift is positive where the binding energy is higher, and counts from a layer's mean line in the clean stack: Zn 2p, Ga 2p and O 1s from that of the amorphous In₃GaZn₂O₈ and Hf 4f and O 1s from that of the amorphous HfO₂. A mean line is that of the layer's regular inner atoms, with their mean initial state and the mean screening of up to three of them. A shift's initial-state part is that of the core's Kohn–Sham level in the ground state, and its final-state part is the rest, which comes from how the hole is screened. Where both layers have an element, each atom's shift counts from the layer in which it lies. No shift between the two layers is given, since this model's interface dipole is probably far from a real stack's. Each binding energy is calculated as a difference from the same line in a gas, and put on an absolute scale by the measured Zn 2p₃/₂ at 1029.1 eV in Zn (as given in J. Chem. Phys., 68, 696, 1978) and O 1s at 539.9 eV in H₂O (as given in Huang, J. Chem. Theory Comput., 20, 7990, 2024). A shift uses no measured value. The valence edge of amorphous In₃GaZn₂O₈ is its bulk's, at the layer's middle in the clean stack, in each functional's own bands, and a crystal's includes spin–orbit coupling. Its distance from this cell's last filled level is our DFT code's, with r²SCAN's for PBEsol. A measurement from the Fermi level is higher by that level's height over the edge. An IAO charge is an atom's charge in our DFT code's intrinsic atomic orbitals, in HSE06, without the hole. Atoms keep their numbers in the clean stack. A depth counts from the plane that divides two layers, which an interface's own atoms can lie on either side of. Interface 1 is amorphous In₃GaZn₂O₈ under amorphous HfO₂. Interface 2 is amorphous In₃GaZn₂O₈ over amorphous HfO₂. Added atoms follow the last. A change is an atom's binding energy with the defect, less its own in the clean stack. Places in Å count from the defect's centre, with z across the layers. A size check is what a cell of twice the area, relaxed again, would add to a line's initial-state part, going by the potential at that atom in our DFT code's HSE06. The values don't include it.", "mean_lines_of_the_clean_stack": [{"line": "Ga 2p", "layer": "amorphous In₃GaZn₂O₈", "inner_atoms": 6, "of_which_a_hole_counts_in_the_mean": 3, "shift_eV": "the zero", "Ga 2p binding energy from the valence edge of amorphous In₃GaZn₂O₈, less that of gaseous GaCl₃ from the vacuum, eV": {"HSE06": -11.26, "r²SCAN": -10.46, "PBEsol": -10.18}, "standard_deviation_of_their_initial_state_shifts_in_PBEsol_eV": 0.1, "slope_of_the_layer's_initial_state_shifts_along_z_in_PBEsol_eV_per_nm": -0.44, "part of the line that is screening by the other layers, in the continuum model, eV": 0.0}, {"line": "Zn 2p", "layer": "amorphous In₃GaZn₂O₈", "inner_atoms": 9, "of_which_a_hole_counts_in_the_mean": 3, "shift_eV": "the zero", "Zn 2p₃/₂ binding energy from the valence edge of amorphous In₃GaZn₂O₈, eV": {"HSE06": 1019.09, "r²SCAN": 1019.82, "PBEsol": 1019.96}, "standard_deviation_of_their_initial_state_shifts_in_PBEsol_eV": 0.28, "slope_of_the_layer's_initial_state_shifts_along_z_in_PBEsol_eV_per_nm": -0.44, "part of the line that is screening by the other layers, in the continuum model, eV": 0.0}, {"line": "O 1s", "layer": "amorphous In₃GaZn₂O₈", "inner_atoms": 45, "of_which_a_hole_counts_in_the_mean": 3, "shift_eV": "the zero", "O 1s binding energy from the valence edge of amorphous In₃GaZn₂O₈, eV": {"HSE06": 527.84, "r²SCAN": 528.68, "PBEsol": 529.04}, "standard_deviation_of_their_initial_state_shifts_in_PBEsol_eV": 0.3, "slope_of_the_layer's_initial_state_shifts_along_z_in_PBEsol_eV_per_nm": -0.44, "part of the line that is screening by the other layers, in the continuum model, eV": 0.0}, {"line": "Hf 4f", "layer": "amorphous HfO₂", "inner_atoms": 20, "of_which_a_hole_counts_in_the_mean": 3, "shift_eV": "the zero", "Hf 4f binding energy on a scale that puts the mean O 1s line of the amorphous HfO₂ at 531 eV, less that of gaseous HfF₄ from the vacuum, eV": {"HSE06": -8.03, "r²SCAN": -7.96, "PBEsol": -8.09}, "standard_deviation_of_their_initial_state_shifts_in_PBEsol_eV": 0.27, "slope_of_the_layer's_initial_state_shifts_along_z_in_PBEsol_eV_per_nm": 0.06, "part of the line that is screening by the other layers, in the continuum model, eV": 0.0}, {"line": "O 1s", "layer": "amorphous HfO₂", "inner_atoms": 43, "of_which_a_hole_counts_in_the_mean": 3, "shift_eV": "the zero", "standard_deviation_of_their_initial_state_shifts_in_PBEsol_eV": 0.28, "slope_of_the_layer's_initial_state_shifts_along_z_in_PBEsol_eV_per_nm": 0.06, "part of the line that is screening by the other layers, in the continuum model, eV": 0.0}], "the_same_atoms_in_the_clean_stack": [{"atom": "Zn51", "place": "1.4 Å into the amorphous In₃GaZn₂O₈ from interface 1", "bonds_angstrom": {"O257": 1.884, "O113": 1.94, "O114": 1.943, "O95": 2.036}, "iao_charge": 1.53, "Zn 2p shift, eV": {"HSE06": -0.24, "r²SCAN": -0.24, "PBEsol": -0.19}, "parts_of_PBEsol's_shift_eV": {"initial_state": -0.13, "final_state": -0.06}}, {"atom": "Hf174", "place": "1.5 Å into the amorphous HfO₂ from interface 1", "bonds_angstrom": {"O201": 2.014, "O117": 2.016, "O257": 2.062, "O137": 2.08, "O210": 2.174, "O130": 2.195}, "iao_charge": 1.55, "Hf 4f shift, eV": {"HSE06": -0.28, "r²SCAN": -0.29, "PBEsol": -0.29}, "parts_of_PBEsol's_shift_eV": {"initial_state": -0.35, "final_state": 0.06}}, {"atom": "Ga11", "place": "1.0 Å into the amorphous In₃GaZn₂O₈ from interface 1", "bonds_angstrom": {"O78": 1.811, "O257": 1.814, "O191": 1.856, "O130": 1.866}, "iao_charge": 1.03, "Ga 2p shift, eV": {"HSE06": -0.04, "r²SCAN": -0.01, "PBEsol": 0.0}, "parts_of_PBEsol's_shift_eV": {"initial_state": 0.02, "final_state": -0.02}}, {"atom": "O195", "place": "1.1 Å into the amorphous In₃GaZn₂O₈ from interface 1", "bonds_angstrom": {"In2": 2.176, "In15": 2.182, "Hf143": 2.282, "In5": 2.416}, "iao_charge": -0.85, "O 1s shift, eV": {"HSE06": 0.03, "r²SCAN": 0.04, "PBEsol": 0.01}, "parts_of_PBEsol's_shift_eV": {"initial_state": 0.26, "final_state": -0.25}}, {"atom": "O130", "place": "0.7 Å into the amorphous HfO₂ from interface 1", "bonds_angstrom": {"Ga11": 1.866, "Hf143": 2.097, "Hf174": 2.195}, "bond_angles_degrees": [91, 116, 148], "iao_charge": -0.81, "O 1s shift, eV": {"HSE06": 0.22, "r²SCAN": 0.22, "PBEsol": 0.17}, "parts_of_PBEsol's_shift_eV": {"initial_state": 0.13, "final_state": 0.04}}], "with_the_defect": [{"charge": "+2", "net_spin_moment_mu_B": 0, "Fermi levels at which our DFT code's HSE06 has it lowest of the charges that stayed at the defect, in eV over the valence edge of amorphous In₃GaZn₂O₈ where that layer comes nearest, in a gap of 2.26 eV": [0.0, 1.77], "place": "0.5 Å into the amorphous In₃GaZn₂O₈ from interface 1", "new_bonds_angstrom": {"In5–O260": 2.15, "Ga11–O195": 1.94, "In15–O250": 2.36}, "broken_bonds_angstrom": {"In5–O191": 3.48, "In5–O195": 3.16, "In9–O218": 2.98, "Zn42–O260": 2.53}, "atoms_with_a_hole": [{"atom": "Zn51", "which": "2.1 Å from the defect's centre", "place": "1.5 Å into the amorphous In₃GaZn₂O₈ from interface 1", "bonds_angstrom": {"O113": 1.847, "O114": 1.92, "O95": 1.935}, "bond_angles_degrees": [88, 127, 137], "iao_charge": 1.49, "Zn 2p shift, eV": {"HSE06": 1.28, "r²SCAN": 1.2, "PBEsol": 1.11}, "parts_of_PBEsol's_shift_eV": {"initial_state": 1.35, "final_state": -0.24}, "change_eV": {"HSE06": 1.52, "r²SCAN": 1.45, "PBEsol": 1.3}, "parts_of_PBEsol's_change_eV": {"initial_state": 1.48, "final_state": -0.18}, "size_check_eV": 0.0}, {"atom": "Hf174", "which": "2.2 Å from the defect's centre", "place": "1.6 Å into the amorphous HfO₂ from interface 1", "bonds_angstrom": {"O201": 1.897, "O117": 2.02, "O130": 2.072, "O137": 2.088, "O210": 2.117}, "iao_charge": 1.53, "Hf 4f shift, eV": {"HSE06": 0.31, "r²SCAN": 0.25, "PBEsol": 0.23}, "parts_of_PBEsol's_shift_eV": {"initial_state": 0.15, "final_state": 0.08}, "change_eV": {"HSE06": 0.59, "r²SCAN": 0.54, "PBEsol": 0.52}, "parts_of_PBEsol's_change_eV": {"initial_state": 0.5, "final_state": 0.02}, "size_check_eV": -0.01}, {"atom": "Ga11", "which": "2.4 Å from the defect's centre", "place": "1.1 Å into the amorphous In₃GaZn₂O₈ from interface 1", "bonds_angstrom": {"O191": 1.794, "O78": 1.811, "O130": 1.838, "O195": 1.941}, "iao_charge": 1.0, "Ga 2p shift, eV": {"HSE06": 0.51, "r²SCAN": 0.49, "PBEsol": 0.44}, "parts_of_PBEsol's_shift_eV": {"initial_state": 0.52, "final_state": -0.08}, "change_eV": {"HSE06": 0.55, "r²SCAN": 0.5, "PBEsol": 0.44}, "parts_of_PBEsol's_change_eV": {"initial_state": 0.51, "final_state": -0.07}, "size_check_eV": 0.03}, {"atom": "O195", "which": "4.3 Å from the defect's centre", "place": "1.1 Å into the amorphous In₃GaZn₂O₈ from interface 1", "bonds_angstrom": {"Ga11": 1.941, "In2": 2.198, "In15": 2.239, "Hf143": 2.367}, "iao_charge": -0.84, "O 1s shift, eV": {"HSE06": 0.73, "r²SCAN": 0.71, "PBEsol": 0.6}, "parts_of_PBEsol's_shift_eV": {"initial_state": 0.72, "final_state": -0.12}, "change_eV": {"HSE06": 0.7, "r²SCAN": 0.67, "PBEsol": 0.59}, "parts_of_PBEsol's_change_eV": {"initial_state": 0.46, "final_state": 0.13}, "size_check_eV": 0.02}, {"atom": "O130", "which": "2.6 Å from the defect's centre", "place": "0.7 Å into the amorphous HfO₂ from interface 1", "bonds_angstrom": {"Ga11": 1.838, "Hf174": 2.072, "Hf143": 2.247}, "bond_angles_degrees": [97, 118, 143], "iao_charge": -0.81, "O 1s shift, eV": {"HSE06": 0.86, "r²SCAN": 0.82, "PBEsol": 0.71}, "parts_of_PBEsol's_shift_eV": {"initial_state": 0.68, "final_state": 0.03}, "change_eV": {"HSE06": 0.65, "r²SCAN": 0.6, "PBEsol": 0.54}, "parts_of_PBEsol's_change_eV": {"initial_state": 0.55, "final_state": -0.01}, "size_check_eV": 0.02}], "near_atoms_angstrom": {"Zn51": [1.85, 0.24, -1.03], "Hf174": [-0.67, -0.17, 2.1], "Ga11": [-1.88, 1.41, -0.61], "O130": [-1.96, 1.19, 1.21], "O210": [-1.1, -2.06, 1.24], "O113": [2.61, 0.64, 0.61], "O191": [-0.53, 2.51, -1.03], "O78": [-2.28, -0.02, -1.65], "O117": [0.56, 1.36, 2.58], "O137": [1.06, -1.24, 2.59], "O114": [2.07, -1.4, -2.01], "O95": [1.58, 1.15, -2.71], "Zn57": [1.91, 2.64, 1.81], "Hf161": [-0.01, -3.7, 0.39], "O104": [-0.97, -3.25, -1.56], "Hf178": [2.81, -0.19, 2.67], "Zn41": [-0.37, 3.97, 0.24], "O195": [-3.57, 2.37, -0.61]}, "PBEsol's initial-state changes of the near atoms' lines, with no hole, eV": {"Zn51 2p": 1.48, "Hf174 4f": 0.5, "Ga11 2p": 0.51, "O130 1s": 0.55, "O210 1s": 0.52, "O113 1s": 0.69, "O191 1s": -0.25, "O78 1s": 0.29, "O117 1s": 0.26, "O137 1s": 0.2, "O114 1s": 0.51, "O95 1s": 0.41, "Zn57 2p": 0.15, "Hf161 4f": 0.31, "O104 1s": 0.19, "Hf178 4f": 0.26, "Zn41 2p": 0.03}}, {"charge": "0", "net_spin_moment_mu_B": 0, "Fermi levels at which our DFT code's HSE06 has it lowest of the charges that stayed at the defect, in eV over the valence edge of amorphous In₃GaZn₂O₈ where that layer comes nearest, in a gap of 2.26 eV": [1.78, 2.26], "place": "0.5 Å into the amorphous In₃GaZn₂O₈ from interface 1", "new_bonds_angstrom": {"Ga11–Zn51": 2.48}, "atoms_with_a_hole": [{"atom": "Zn51", "which": "1.6 Å from the defect's centre", "place": "1.3 Å into the amorphous In₃GaZn₂O₈ from interface 1", "bonds_angstrom": {"O114": 1.974, "O113": 1.995, "O95": 2.149, "Ga11": 2.485}, "iao_charge": 1.36, "Zn 2p shift, eV": {"HSE06": -0.01, "r²SCAN": 0.02, "PBEsol": 0.05}, "parts_of_PBEsol's_shift_eV": {"initial_state": 0.56, "final_state": -0.51}, "change_eV": {"HSE06": 0.24, "r²SCAN": 0.27, "PBEsol": 0.24}, "parts_of_PBEsol's_change_eV": {"initial_state": 0.68, "final_state": -0.44}, "size_check_eV": 0.0}, {"atom": "Hf174", "which": "2.1 Å from the defect's centre", "place": "1.5 Å into the amorphous HfO₂ from interface 1", "bonds_angstrom": {"O201": 1.931, "O117": 2.011, "O130": 2.093, "O137": 2.106, "O210": 2.129}, "iao_charge": 1.45, "Hf 4f shift, eV": {"HSE06": -0.21, "r²SCAN": -0.22, "PBEsol": -0.2}, "parts_of_PBEsol's_shift_eV": {"initial_state": -0.14, "final_state": -0.06}, "change_eV": {"HSE06": 0.07, "r²SCAN": 0.07, "PBEsol": 0.09}, "parts_of_PBEsol's_change_eV": {"initial_state": 0.21, "final_state": -0.12}, "size_check_eV": 0.01}, {"atom": "Ga11", "which": "1.4 Å from the defect's centre", "place": "1.1 Å into the amorphous In₃GaZn₂O₈ from interface 1", "bonds_angstrom": {"O78": 1.852, "O191": 1.911, "O130": 1.969, "Zn51": 2.485}, "iao_charge": 0.3, "Ga 2p shift, eV": {"HSE06": -0.33, "r²SCAN": -0.28, "PBEsol": -0.21}, "parts_of_PBEsol's_shift_eV": {"initial_state": 0.35, "final_state": -0.56}, "change_eV": {"HSE06": -0.29, "r²SCAN": -0.28, "PBEsol": -0.21}, "parts_of_PBEsol's_change_eV": {"initial_state": 0.34, "final_state": -0.55}, "size_check_eV": 0.0}, {"atom": "O195", "which": "4.6 Å from the defect's centre", "place": "1.1 Å into the amorphous In₃GaZn₂O₈ from interface 1", "bonds_angstrom": {"In2": 2.163, "In15": 2.18, "Hf143": 2.186, "In5": 2.391}, "iao_charge": -0.84, "O 1s shift, eV": {"HSE06": 0.11, "r²SCAN": 0.12, "PBEsol": 0.09}, "parts_of_PBEsol's_shift_eV": {"initial_state": 0.28, "final_state": -0.19}, "change_eV": {"HSE06": 0.08, "r²SCAN": 0.08, "PBEsol": 0.08}, "parts_of_PBEsol's_change_eV": {"initial_state": 0.02, "final_state": 0.06}, "size_check_eV": -0.01}, {"atom": "O130", "which": "2.5 Å from the defect's centre", "place": "0.6 Å into the amorphous HfO₂ from interface 1", "bonds_angstrom": {"Ga11": 1.969, "Hf174": 2.093, "Hf143": 2.156}, "bond_angles_degrees": [88, 124, 143], "iao_charge": -0.8, "O 1s shift, eV": {"HSE06": 0.0, "r²SCAN": 0.03, "PBEsol": -0.01}, "parts_of_PBEsol's_shift_eV": {"initial_state": 0.21, "final_state": -0.22}, "change_eV": {"HSE06": -0.21, "r²SCAN": -0.19, "PBEsol": -0.17}, "parts_of_PBEsol's_change_eV": {"initial_state": 0.08, "final_state": -0.25}, "size_check_eV": 0.01}], "near_atoms_angstrom": {"Ga11": [-1.01, 0.83, -0.61], "Zn51": [1.36, 0.1, -0.81], "Hf174": [-0.63, -0.19, 2.01], "O130": [-1.95, 1.15, 1.09], "O210": [-1.14, -2.11, 1.26], "O78": [-2.25, -0.06, -1.65], "O113": [2.74, 0.49, 0.58], "O117": [0.56, 1.34, 2.56], "O137": [1.09, -1.29, 2.54], "O191": [-0.95, 2.62, -1.27], "O114": [2.09, -1.35, -1.93], "O95": [1.62, 1.18, -2.65], "Zn57": [1.91, 2.62, 1.76], "O104": [-0.96, -3.23, -1.57], "Hf161": [-0.02, -3.7, 0.39], "Hf178": [2.85, -0.24, 2.61], "O85": [1.34, 3.69, 0.33], "O195": [-3.8, 2.51, -0.62]}, "PBEsol's initial-state changes of the near atoms' lines, with no hole, eV": {"Ga11 2p": 0.34, "Zn51 2p": 0.68, "Hf174 4f": 0.21, "O130 1s": 0.08, "O210 1s": 0.22, "O78 1s": -0.12, "O113 1s": 0.0, "O117 1s": 0.09, "O137 1s": 0.01, "O191 1s": -0.16, "O114 1s": -0.07, "O95 1s": -0.15, "Zn57 2p": 0.03, "O104 1s": 0.0, "Hf161 4f": -0.01, "Hf178 4f": 0.0, "O85 1s": -0.05}}], "agreement_of_the_functionals_on_the_changes": {"margin": 0.1, "all methods": {"on_each_atom's_sign": {"agree": 8, "disagree": 0, "too_close_to_tell": 2}, "on_each_pair's_order": {"agree": 38, "disagree": 0, "too_close_to_tell": 7}}, "r²SCAN against HSE06": {"on_each_atom's_sign": {"agree": 8, "disagree": 0, "too_close_to_tell": 2}, "on_each_pair's_order": {"agree": 39, "disagree": 0, "too_close_to_tell": 6}, "mean_difference": -0.019, "mean_absolute_difference_as_percent_of_the_mean_size": 6.3, "mean_absolute_difference_in_changes_between_atoms_as_percent_of_their_mean_size": 6.8}, "PBEsol against HSE06": {"on_each_atom's_sign": {"agree": 8, "disagree": 0, "too_close_to_tell": 2}, "on_each_pair's_order": {"agree": 38, "disagree": 0, "too_close_to_tell": 7}, "mean_difference": -0.048, "mean_absolute_difference_as_percent_of_the_mean_size": 15.5, "mean_absolute_difference_in_changes_between_atoms_as_percent_of_their_mean_size": 17.5}}, "median minutes for one hole on 32 CPUs, with each functional starting from the last one's orbitals": {"PBEsol": 10.1, "r²SCAN": 8.6, "HSE06": 96.2}, "run_times": ["single points of the ground state in VASP, in PBEsol, then r²SCAN, then HSE06, 3 runs (259 to 260 atoms): 7,836 to 9,306 s each on 32 vCPUs (AMD EPYC, Intel Xeon).", "single points with a core hole in VASP, in PBEsol, then r²SCAN, then HSE06, 30 runs (259 to 260 atoms): 4,040 to 14,204 s each on 32 vCPUs (AMD EPYC, Intel Xeon)."]}